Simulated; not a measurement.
{"formula": "HfRuSb", "space_group": "F-43m", "property": "Mössbauer parameters", "of": {"nucleus": "99Ru"}, "method": {"name": "r²SCAN", "program": "dft", "known_error": "In our tests its isomer shifts missed 11 measured ones by 0.06 mm/s on average, of a range of 1.9."}, "notes": ["The parameters are for atoms at rest. Velocities are for the γ ray of 89.4 keV.", "The isomer shift is against Ru metal, from the density at the nucleus by a straight line that is fitted to the measured shifts of 11 sites. Four of those are complex ions, which we calculated in salts of our own choice.", "The values leave out spin–orbit coupling."], "values": {"sites": {"Ru": {"isomer_shift_mm_per_s": -0.24, "quadrupole_coupling_mm_per_s": 0}}}, "structure": {"cell": {"a": 6.283}, "sites": [["Hf", "4a", 0, 0, 0], ["Ru", "4c", 0.25, 0.25, 0.25], ["Sb", "4b", 0.5, 0.5, 0.5]], "relaxed_in": "r²SCAN", "starting_structure": "a calculated one from the Materials Project"}, "ground_state": {"method": "r²SCAN", "program": "dft", "energy_above_hull_meV_per_atom": 58, "magnetic_order": "none"}, "notes_on_the_results": {"notes": ["By Löwdin's projections, Ru's d orbitals hold 7.63 electrons. These counts move charge from anions to cations, so they compare only between sites with like neighbours, and to about 0.03 electron."]}, "run_times": {"this_property": ["r²SCAN single point with electric field gradients, 2 runs (3 atoms): 17 s (19×19×19 k-mesh) and 29 s (25×25×25 k-mesh) on 4 vCPUs (AMD EPYC).", "r²SCAN single point (3 atoms, 15×15×15 k-mesh): 12 s on 4 vCPUs (AMD EPYC).", "Together these used 3.9 vCPU-minutes."]}}